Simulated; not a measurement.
{"formula": "Cs2SnS4", "space_group": "C2/m", "property": "relaxed structure and formation energy", "method": {"name": "r²SCAN+rVV10", "program": "dft"}, "notes": ["A learned potential took the relaxation's first steps, and DFT finished it. No distortion of lower symmetry was looked for, except any that an order of spins or orbitals brings, so the crystal may be unstable against one.", "The values with spin–orbit coupling rest on a further run, with no atom moved. All the others leave it out.", "The hull is built from a list of measured and predicted phases of these elements, in the same method. Most of those were relaxed by a learned potential and then loosely by DFT, which in a few left the potential's cell as it was.", "A label such as Cs1 counts that element's sites, in the structure's order.", "The formation energy is relative to bcc Cs, grey Sn and orthorhombic S₈.", "The gap in r²SCAN+rVV10 is typically 20 to 30% too narrow, by our tests."], "caution": "Some of these results are doubtful; see the notes after them.", "values": {"formation_energy_eV_per_atom": -0.985, "energy_above_hull_meV_per_atom": 18, "cohesive_energy_eV_per_atom": 3.46, "band_gap_eV": 2.32, "gap_is_direct": false, "least_direct_gap_eV": 2.44, "density_g_per_cm3": 3.61, "volume_Å3_per_atom": 33.67, "magnetic_order": "none", "formation_energy_with_spin_orbit_eV_per_atom": -0.983, "band_gap_with_spin_orbit_eV": 2.32, "least_direct_gap_with_spin_orbit_eV": 2.44, "dimensions_of_bonding": 3, "is_polar": false, "nearest_neighbours_Å": {"S–S": 2.08, "Sn–S": 2.32, "Cs–S": 3.44}, "neighbours": {"Cs1": "9 S at 3.44 to 3.77 Å", "Cs2": "9 S at 3.53 to 3.79 Å", "Sn": "4 S (1 at 2.32, 1 at 2.33 and 2 at 2.49 Å) [SnS₄ tetrahedron, angles 100 to 128°]", "S1": "1 Sn at 2.33 Å and 5 Cs at 3.44 to 3.75 Å", "S2": "1 Sn at 2.32 Å and 5 Cs at 3.53 to 3.77 Å", "S3": "1 S at 2.08 Å, 1 Sn at 2.49 Å (S–S–Sn 104°) and 4 Cs at 3.64 to 3.79 Å"}, "shortest_distances_of_other_pairs_Å": {"Cs–Sn": 3.98}, "lowest_mixture_of_other_formulas": [{"formula": "Cs2SnS3", "space_group": "C2/m", "share_of_atoms": 0.514, "formation_energy_eV_per_atom": -1.16, "structure_is_by_analogy": true}, {"formula": "CsSnS3", "space_group": "P-1", "share_of_atoms": 0.286, "formation_energy_eV_per_atom": -0.875, "structure_is_from": "the Materials Project"}, {"formula": "Cs2S5", "space_group": "P2_12_12_1", "share_of_atoms": 0.2, "formation_energy_eV_per_atom": -0.779, "structure_is_from": "the Materials Project"}], "energy_above_that_mixture_meV_per_atom": 18}, "structure": {"cell": {"a": 15.106, "b": 7.445, "c": 9.957, "beta": 122.65}, "sites": [["Cs", "4i", 0.0833, 0, 0.3486], ["Cs", "4i", 0.3375, 0, 0.2071], ["Sn", "4i", 0.339, 0, 0.7888], ["S", "4i", 0.1753, 0, 0.7605], ["S", "4i", 0.3744, 0, 0.5889], ["S", "8j", 0.0764, 0.243, 0.0248]], "relaxed_in": "r²SCAN+rVV10", "before_relaxation": {"source": "a guess, made by putting other elements into another crystal's structure, and relaxing or resizing it with learned potentials", "space_group": "C2/m", "cell": {"a": 15.176, "b": 7.559, "c": 10.103, "beta": 122.46}, "sites": [["Cs", "4i", 0.0848, 0, 0.351], ["Cs", "4i", 0.338, 0, 0.2057], ["Sn", "4i", 0.3407, 0, 0.7897], ["S", "4i", 0.1766, 0, 0.7588], ["S", "4i", 0.374, 0, 0.5901], ["S", "8j", 0.0765, 0.2445, 0.0279]]}}, "notes_on_the_results": {"notes": ["Learned potentials relaxed some other structures of this formula and put them higher, and DFT didn't calculate them, so one may still be lower. The nearest is in space group Pnma, and is estimated to lie about 45 meV per atom higher.", "The relaxed crystal is itself among the listed phases, one built by analogy with a form of Cs₂GeS₄.", "No moments survive from a start with parallel spins.", "The band gap is indirect, from the zone-boundary point k = (1, 0, 0) to Γ. The least direct gap lies at a point near k = (0.41, 0, −0.07). Here k is in the reciprocal axes of the conventional cell."], "on_the_method": {"known_error": "On compounds with a large volume per atom in our tests, it missed measured formation enthalpies by 0.06 eV per atom and volumes by 1.7% on average. Its competing phases and elements may have used any of our builds. Put on one zero, their energies agreed within 0.13 meV per atom in nine of ten, but about one magnetic run in fifty ended in another state."}}, "run_times": {"relaxation_and_ground_state": ["The learned potential PET-MAD, first guess at the structure, which DFT may not use (14 atoms): 13 s on 4 vCPUs (AMD EPYC).", "r²SCAN+rVV10 single point, 2 runs (14 atoms): 16 s (16 k-points) and 28 s (24 k-points, spin-polarised) on 4 vCPUs (Intel Xeon).", "r²SCAN+rVV10 single point (14 atoms, 96 k-points): 12 s on 16 vCPUs (Intel Xeon).", "r²SCAN+rVV10 relaxation (14 atoms, 24 k-points, 8 steps): 13 s on 16 vCPUs (Intel Xeon).", "r²SCAN+rVV10 single point with band energies, 2 runs (14 atoms, 24 k-points): 11 s (bands at 21 k-points) and 13 s (bands at 64 k-points) on 16 vCPUs (Intel Xeon).", "r²SCAN+rVV10 single point with band energies (14 atoms, 24 k-points, bands at 11 k-points): 22 s on 4 vCPUs (Intel Xeon).", "r²SCAN+rVV10+SOC single point with band energies (14 atoms, 16 k-points, bands at 12 k-points): 17 s on 16 vCPUs (Intel Xeon).", "Together these used 23 vCPU-minutes."]}}